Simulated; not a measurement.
{"fragment": "CHNH2", "formula": "CH3N", "face": "tetragonal MoSi₂(110)", "about": "Part of a network of reactions for the thermal atomic layer deposition of MoSi2 on itself. The slab was cut from the crystal at rev-vdW-DF2's lattice (a = 3.215, c = 7.867 Å), and is 6.8 Å thick, with its lowest 50% of atoms held and Mo and Si outermost. In rev-vdW-DF2 its surface energy is 8% above that of the lowest face that was tried, (112), at chemical potentials midway between those of the film's equilibria with its two neighbouring solids. In rev-vdW-DF2's tests of this slab with Cl, CO and an adatom, a finer k-mesh than the energies' moved an energy of adsorption by up to 0.005 eV (0.2%), a wider cell (where the site was the same) by 0.007 eV (0.3%), and more held layers by 0.04 eV (2.1%), where the percentages are of those energies' mean size. The film is taken to be this form of the crystal, though it may grow in another, or be amorphous.", "method": "Plane-wave PAW DFT. rev-vdW-DF2 made the structures and vibrations, from starts that learned potentials proposed, and r²SCAN+rVV10, optB88-vdW and RPBE are single points on those structures. optB88-vdW is close kin to rev-vdW-DF2, so their agreement shows little, and RPBE has no dispersion, so it binds large fragments too weakly. A star marks what is adsorbed. Each fragment is alone in its cell on a clean face, where a film that grows is crowded and rough. Energies are electronic, with no zero-point energy unless they say so. The slab is Mo28Si56, with its lowest 42 atoms held, in a cell of 1.25 nm² by 25 Å, with a dipole correction. Its k-mesh is 2×2 shifted for structures and 3×3 for energies, which are extrapolated from a Gaussian smearing of 0.2 eV. Each energy had a search for lower electronic states. rev-vdW-DF2's also tested for a magnet, and the other methods have spin only where it found one. Free molecules and solids were relaxed in rev-vdW-DF2 too, in cells and meshes of their own, and each method has one cutoff for them and the slab. Atoms count as bonded within 1.22 times the sum of their covalent radii plus 0.1 Å, and hollows of different stacking aren't told apart. Wavenumbers are with the slab held still, so by the reduced mass the stretch of a bond to one of its atoms is too low, by up to about half where that atom is much the lighter.", "search": "The learned potential PET-MAD relaxed 40 starts, which were made by docking it at random sites. It then tried 16 changes to the lowest. Another learned potential relaxed 96 more starts. DFT relaxed 5 of the proposed structures.", "known_errors": ["Against 9 binding energies of H, O and small molecules on Ru, Rh and Ir, derived from measurements, the mean absolute error was 0.33 eV (29% of the mean size) in rev-vdW-DF2, 0.49 (43%) in r²SCAN+rVV10, 0.33 (29%) in optB88-vdW and 0.29 (25%) in RPBE. In rev-vdW-DF2, all of them were too strong. RPBE's error is mostly that of NH₃ and two alkanes, which it binds too weakly or not at all. In rev-vdW-DF2, 7 differences between them of over 0.2 eV (0.61 on average) were 25% off, and 100% had the right sign. So rev-vdW-DF2 missed our pass mark (0.2 eV and 25%, with differences under 50% off and 85% right in sign). Trends between faces are barely tested. No measured case had a halogen, a precursor or a large ligand, or was on Mo or a compound.", "A random 75 early fragments were searched again, about three times as hard and from another seed. In rev-vdW-DF2 that found a state over 0.1 eV lower (3% of a mean formation energy) in 6 of them, by at most 0.8 eV. The larger ones among them had had about 50 to 65 starts on PET-MAD, where later ones have 112."], "formation_energy_eV": {"reaction": "CH4(g) + NH3(g) → CHNH2* + 2 H2(g)", "rev-vdW-DF2": 0.83, "r²SCAN+rVV10": 0.94, "optB88-vdW": 0.85, "RPBE": 1.68, "range": "0.85 eV, 79% of their mean size (0.11 eV without RPBE)", "signs": "agree"}, "in_rev-vdW-DF2": {"bonded": "C to 2 Si; N to 1 Mo", "bonds_to_the_slab_Å": {"C1–Si(s)": [1.97, 1.97], "N3–Mo(s)": [2.26]}, "own_bonds_Å": {"C1–H2": 1.11, "C1–N3": 1.49, "N3–H4": 1.03, "N3–H5": 1.03}, "bader_charge_e": -1.2, "bader_charges_e": {"C1": -0.9, "H2": 0.0, "N3": -1.02, "H4": 0.36, "H5": 0.36}, "work_function_eV": {"clean": 4.45, "with_it": 3.89}, "d_band_centre_of_the_bonded_atoms_when_clean_eV": -0.11, "largest_move_of_a_slab_atom_Å": 0.12, "wavenumbers_cm-1": "162 185 388 406 516 612 800 906 971 1113 1236 1561 2849 3307 3381", "poses_and_their_eV_above_it_on_the_structures_mesh": [["C to 2 Si; N to 1 Mo", 0.0], ["C to 1 Mo and 1 Si; N to 1 Mo", 0.03], ["C to 1 Mo and 1 Si; N to 1 Mo", 0.08], ["C to 1 Mo", 0.3]], "structure_Å": "C1 0.00 0.00 1.51; H2 0.14 0.73 2.33; N3 -0.26 -1.37 2.03; H4 0.52 -1.72 2.59; H5 -1.11 -1.41 2.60; Si(s) 1.34 -0.04 0.06; Si(s) -1.26 0.46 0.06; Mo(s) -0.42 -2.19 -0.08"}, "run_times": ["a search for a fragment's poses with the learned potential PET-MAD (89 atoms): 203 s on 16 vCPUs (AMD EPYC).", "relaxations with a learned potential, and not DFT (89 atoms): 13 s on one shared H100.", "rev-vdW-DF2 relaxation of a slab, 6 runs (84 to 89 atoms): 23 to 372 s each on 16 vCPUs (AMD EPYC, Intel Xeon).", "rev-vdW-DF2 single point on a slab, with a search for lower electronic states, 4 runs (84 to 89 atoms): 23 to 798 s each on 16 vCPUs (AMD EPYC, Intel Xeon).", "r²SCAN+rVV10 single point on a slab, with a search for lower electronic states, 2 runs (84 to 89 atoms): 89 to 279 s each on 16 vCPUs (AMD EPYC, Intel Xeon).", "optB88-vdW single point on a slab, with a search for lower electronic states, 2 runs (84 to 89 atoms): 34 to 104 s each on 16 vCPUs (AMD EPYC, Intel Xeon).", "RPBE single point on a slab, with a search for lower electronic states, 2 runs (84 to 89 atoms): 37 to 53 s each on 16 vCPUs (AMD EPYC).", "rev-vdW-DF2 force constants of an adsorbate by finite differences in the DFT code (89 atoms): 480 s on 16 vCPUs (AMD EPYC)."]}